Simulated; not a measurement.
{"formula": "MnCrTi(PO4)3", "space_group": "R3c", "property": "lattice thermal conductivity", "of": {"temperature_K": 300}, "method": {"name": "the phonons' Boltzmann equation with three-phonon, four-phonon and isotope scattering but none by spins, and wave-like tunnelling between branches, on forces from r²SCAN+U", "program": "The DFT code, phono3py 4.13 and FourPhonon 1.3, with our own scripts for the force constants", "known_error": "In our test of r²SCAN near 300 K on 44 crystals that are bonded in three dimensions, it lay typically 13% above single crystals' measured values and 50% above polycrystals', and one in ten was off by a factor of 2. None of those was a metal or a magnet, or held hydrogen."}, "notes": ["The crystal is taken as perfectly ordered, and any mixing of its elements on one kind of site, as in a solid solution, would usually lower the conductivity, and greatly if their masses differ widely.", "The conductivity is a mean over directions, for the perfect lattice as it is at 0 K, whether or not that survives to this temperature.", "The force constants were fitted to the forces in 48 randomly displaced supercells, with Born charges found by perturbation theory with PBEsol+U, on the crystal as relaxed in that, with a U of 2.8 eV on Cr and 3.9 eV on Mn.", "The forces are those of the ferrimagnetic state that was calculated, at 0 K. Heat that the spins carry is left out, and so is their scattering of phonons. That scattering would lower the lattice's part, above all where the spins are disordered. In our test at 300 K, MnF₂, MnO and MnTe, and NiO and Fe₂O₃ with a U, came out at 0.7 to 1.4 times their measured conductivities, but Cr₂O₃ at 3.4 times.", "The strongest bonds set the cubic forces' share, which says little of a loosely held atom.", "The carriers' medians are weighted by the heat that each mode carries, and that of the free path needn't be the product of the other two. These medians follow whichever modes still carry the heat, so more scattering can raise them.", "Branches are counted from the lowest at each wavevector.", "The phonons' mesh has 225 wavevectors, and a listed mode's share of the heat is that of all its equivalent wavevectors together. The modes nearest Γ also stand for the longer waves that the mesh misses, so their shares, and those of the lowest frequencies, depend on the mesh. The four-phonon rates are sampled at random, so the lifetime and share of a mode that is scattered mostly that way can be far off.", "Tunnelling between branches is in the conductivity, and is left out of the shares of the heat and of the medians.", "An element's sites are numbered in the order in which the structure lists them.", "The heat capacity and the diffusivity too are the vibrations' alone.", "Wavevectors q are in the reciprocal axes of the conventional cell.", "The remaining notes are on the crystal's structure and ground state.", "In our tests on oxides, the gap in r²SCAN with a U missed measured ones by 0.5 eV on average, and was about as often too wide as too narrow.", "r²SCAN+U can choose the wrong magnetic order, or give one to a crystal that really has none."], "caution": "The crystal's structure or ground state is in some doubt; see the notes after the results.", "values": {"conductivity_W_per_m_K": 3.0, "conductivity_by_axis_W_per_m_K": {"a": 3.0, "b": 3.0, "c": 2.9}, "isotopically_pure_conductivity_W_per_m_K": 3.0, "conductivity_in_100_nm_grains_W_per_m_K": 2.4, "conductivity_by_axis_within_one_100_nm_grain_W_per_m_K": {"a": 2.5, "b": 2.5, "c": 2.2}, "frequency_below_which_heat_is_carried_in_100_nm_grains_cm-1": {"50%": 76, "90%": 225}, "percent_of_heat_by_the_lowest_three_branches_in_100_nm_grains": 62, "lattice_thermal_diffusivity_mm2_per_s": 1.4, "isochoric_heat_capacity_MJ_per_m3_K": 2.21, "heat_carriers": {"median_free_path_nm": 34, "median_speed_km_per_s": 3.8, "median_lifetime_ps": 6.8, "percent_of_heat_capacity_that_carries_half_the_heat": 0.39}, "frequency_below_which_heat_is_carried_cm-1": {"50%": 70, "90%": 188}, "percent_of_heat_by_frequency_cm-1": {"0 to 50": 38, "50 to 100": 36, "100 to 150": 6, "150 to 200": 11, "200 to 250": 3, "250 to 300": 1, "over 300": 5}, "percent_of_heat_by_branch": {"1": 22, "2": 31, "3": 18, "4": 1, "5": 0, "6": 0, "7 to 108": 26}, "modes_that_carry_the_most_heat": [{"branch": 3, "at": "q = (1/5, 0, 0)", "equivalent_wavevectors": 6, "frequency_cm-1": 73, "speed_km_per_s": 7.0, "lifetime_ps": 6.8, "percent_of_heat": 7.7}, {"branch": 2, "at": "q = (1/5, 0, 0)", "equivalent_wavevectors": 6, "frequency_cm-1": 40, "speed_km_per_s": 4.4, "lifetime_ps": 17, "percent_of_heat": 7.5}, {"branch": 2, "at": "q = (0, 1/5, 1/3)", "equivalent_wavevectors": 6, "frequency_cm-1": 45, "speed_km_per_s": 4.0, "lifetime_ps": 18, "percent_of_heat": 5.4}, {"branch": 1, "at": "q = (1/5, 0, 1/3)", "equivalent_wavevectors": 6, "frequency_cm-1": 46, "speed_km_per_s": 4.0, "lifetime_ps": 16, "percent_of_heat": 4.8}, {"branch": 1, "at": "q = (0, 1/5, 1/3)", "equivalent_wavevectors": 6, "frequency_cm-1": 45, "speed_km_per_s": 4.1, "lifetime_ps": 15, "percent_of_heat": 4.8}, {"branch": 3, "at": "q = (0, 0, 1/3)", "equivalent_wavevectors": 2, "frequency_cm-1": 42, "speed_km_per_s": 7.8, "lifetime_ps": 15, "percent_of_heat": 3.9}, {"branch": 2, "at": "q = (1/5, 0, 1/3)", "equivalent_wavevectors": 6, "frequency_cm-1": 46, "speed_km_per_s": 4.1, "lifetime_ps": 9.9, "percent_of_heat": 3.2}, {"branch": 2, "at": "q = (1/5, 0, 2/3)", "equivalent_wavevectors": 6, "frequency_cm-1": 60, "speed_km_per_s": 3.9, "lifetime_ps": 14, "percent_of_heat": 3.2}], "heat_capacity_weighted_anharmonic_linewidth_percent_of_frequency": 2.7, "cubic_forces_at_classical_thermal_displacements_percent_of_harmonic": 13, "four_phonon_percent_of_heat_carrying_phonons_scattering": 24, "tunnelling_percent_of_conductivity": 25}, "structure": {"cell": {"a": 8.532, "c": 20.923}, "sites": [["Mn", "6a", 0, 0, 0.0009], ["Cr", "6a", 0, 0, 0.1414], ["Ti", "6a", 0, 0, 0.3543], ["P", "18b", 0.0002, 0.2917, 0.248], ["O", "18b", 0.0002, 0.1943, 0.1883], ["O", "18b", 0.0238, 0.1857, 0.9207], ["O", "18b", 0.1444, 0.4774, 0.9755], ["O", "18b", 0.1666, 0.4828, 0.2449]], "relaxed_in": "r²SCAN+U (U = 1.7 eV on Mn, 1 eV on Cr and 1.4 eV on Ti)", "starting_structure": "a calculated one from the Materials Project"}, "ground_state": {"method": "r²SCAN+U", "program": "dft", "energy_above_hull_meV_per_atom": 0, "magnetic_order": "ferrimagnetic", "kind_of_order_is_decided_in_this_method": false}, "notes_on_the_results": {"notes": ["The conductivity would be 27% higher without four-phonon scattering, and unchanged in the relaxation-time approximation.", "Our own correction for the longest sound waves, which phono3py's mesh samples poorly, gives 13% of the conductivity.", "The grains' walls are taken to scatter every phonon. The conductivity in grains includes 0.74 W/(m K) of tunnelling, which was calculated again with the walls' scattering added to the modes' widths. The values by axis within one grain include tunnelling.", "Tunnelling isn't calculated again for the mean values without four-phonon scattering and with one isotope of each element, but is held at 0.74 W/(m K).", "By the fitted force constants, the lowest optical mode at Γ is 80 cm⁻¹, moving the atoms mostly perpendicular to c, with 99% of its kinetic energy on O (39% on O4 and 30% on O2); and the lowest mode of the waves that double the cell, at q = (1/2, 0, 1/2), is 70 cm⁻¹, with 53% of its kinetic energy on O (17% on O1 and 12% on O4), 17% on Mn and 15% on P. A mode can be low because its atoms are heavy, so these shares needn't show which atom is held most loosely.", "A separate calculation of its harmonic spectrum, by frozen waves, found no imaginary mode at its own wavevectors.", "The remaining notes are on the crystal's structure and ground state.", "The magnetic order is undecided, since the lowest states are too close to rank with confidence.", "The gap depends on the order: in r²SCAN+U and on the same k-points, another state, with opposed spins and no net moment, has a gap that is 0.07 eV wider."]}, "run_times": {"this_property": ["Drawing of randomly displaced supercells: 4 s on 4 vCPUs (Intel Xeon).", "r²SCAN+U single point, 52 runs (spin-polarised): from 12 s (108 atoms, 2 k-points) to 2.2 min (180 atoms, 4 k-points) on 16 vCPUs, summing to 40 min.", "PBEsol+U single point (36 atoms, 3×3×3 k-mesh, spin-polarised): 34 s on 4 vCPUs (AMD EPYC).", "PBEsol+U single point (36 atoms, 108 k-points, spin-polarised): 15 s on 16 vCPUs (AMD EPYC).", "PBEsol+U relaxation (36 atoms, 3×3×3 k-mesh, spin-polarised, 6 steps): 23 s on 16 vCPUs (AMD EPYC).", "PBEsol+U single point with band energies, 2 runs (36 atoms, 108 k-points, spin-polarised): 39 s (bands at 21 k-points) and 49 s (bands at 35 k-points) on 16 vCPUs (AMD EPYC).", "PBEsol+U DFPT permittivity and Born charges with their ground state (36 atoms, 50 k-points, further k-points of its own for the field's response, spin-polarised): 65 s on 16 vCPUs (AMD EPYC).", "phono3py and FourPhonon, phonon Boltzmann transport with three-phonon scattering and randomly sampled four-phonon processes, after a fit of force constants to given forces (36 atoms, 225 three-phonon q-points): 12 min on 16 vCPUs (Intel Xeon).", "Together these used 15 vCPU-hours."]}}